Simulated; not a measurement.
{"series": "The ions of ZnMe₂₋ₙ(NHMe)ₙ, in the gas", "what_changes": "the number of Me ligands that NHMe replaces, n", "about": "These values are gathered from the members' own records, and the series may have further members that aren't given here. A pair of members is compared in the methods that have both. The methods disagree on it if two put it in opposite orders, each by more than any stated margin, and it's otherwise too close to tell if one is within that margin. Signs are counted likewise. A percentage is null where the mean size is within the margin. Agreement between methods doesn't show that they're right.", "quantities": [{"quantity": "the vertical ionisation energy, in eV", "methods_and_checks": ["Single points in PySCF, in a triple-zeta basis with diffuse functions (quadruple zeta for CCSD(T)), on ωB97X-D3(BJ) structures, with a shared spin–orbit shift and, unless the value is vertical, zero-point energy. A member may never have been made. The check that follows covers only the members that are marked as within it. On 58 measured vertical ionisation energies of main-group molecules (all closed-shell, and mostly halides, hydrides and organics), ωB97M-V is off by a mean of 0.14 eV (1.3%), which passes the limit of 3% that was set beforehand, as do its trends."], "members": [{"member": "ZnMe2", "note": "It's within the check.", "ωB97M-V": 9.5, "PBE0-D3(BJ)": 9.26, "r²SCAN-D4": 9.19, "B2GP-PLYP-D3(BJ)": 9.39, "CCSD(T)": 9.48}, {"member": "ZnMe(NHMe)", "ωB97M-V": 8.06, "PBE0-D3(BJ)": 7.92, "r²SCAN-D4": 7.85, "B2GP-PLYP-D3(BJ)": 8.04, "CCSD(T)": 8.13}, {"member": "Zn(NHMe)2", "ωB97M-V": 8.2, "PBE0-D3(BJ)": 7.83, "r²SCAN-D4": 7.56, "B2GP-PLYP-D3(BJ)": 8.18, "CCSD(T)": 8.26}], "agreement": {"margin": 0.05, "all methods": {"on_each_member's_sign": {"agree": 3, "disagree": 0}, "on_each_pair's_order": {"agree": 2, "disagree": 1}}, "PBE0-D3(BJ) against ωB97M-V": {"on_each_member's_sign": {"agree": 3, "disagree": 0}, "on_each_pair's_order": {"agree": 2, "disagree": 1}, "mean_difference": -0.25, "mean_absolute_difference_as_percent_of_the_mean_size": 2.9, "mean_absolute_difference_in_changes_between_members_as_percent_of_their_mean_size": 16.0}, "r²SCAN-D4 against ωB97M-V": {"on_each_member's_sign": {"agree": 3, "disagree": 0}, "on_each_pair's_order": {"agree": 2, "disagree": 1}, "mean_difference": -0.387, "mean_absolute_difference_as_percent_of_the_mean_size": 4.5, "mean_absolute_difference_in_changes_between_members_as_percent_of_their_mean_size": 29.9}, "B2GP-PLYP-D3(BJ) against ωB97M-V": {"on_each_member's_sign": {"agree": 3, "disagree": 0}, "on_each_pair's_order": {"agree": 3, "disagree": 0}, "mean_difference": -0.05, "mean_absolute_difference_as_percent_of_the_mean_size": 0.6, "mean_absolute_difference_in_changes_between_members_as_percent_of_their_mean_size": 6.2}, "CCSD(T) against ωB97M-V": {"on_each_member's_sign": {"agree": 3, "disagree": 0}, "on_each_pair's_order": {"agree": 3, "disagree": 0}, "mean_difference": 0.0367, "mean_absolute_difference_as_percent_of_the_mean_size": 0.6, "mean_absolute_difference_in_changes_between_members_as_percent_of_their_mean_size": 6.2}}}, {"quantity": "the adiabatic ionisation energy, in eV", "methods_and_checks": ["Single points in PySCF, in a triple-zeta basis with diffuse functions (quadruple zeta for CCSD(T)), on ωB97X-D3(BJ) structures, with a shared spin–orbit shift and, unless the value is vertical, zero-point energy. A member may never have been made. Each ion has the lowest form that any start reached. Other isomers weren't searched for, and may lie lower. The check that follows covers only the members that are marked as within it. On 34 measured adiabatic ionisation energies of main-group molecules (mostly small hydrides, halides and alkyls, and none of Ga, In, Sn or Zn), ωB97M-V is off by a mean of 0.16 eV (1.6%), which passes the limit of 3% that was set beforehand, as do its trends."], "members": [{"member": "ZnMe2", "ωB97M-V": 9.04, "PBE0-D3(BJ)": 8.81, "r²SCAN-D4": 8.74, "B2GP-PLYP-D3(BJ)": 8.92, "CCSD(T)": 9.0}, {"member": "ZnMe(NHMe)", "ωB97M-V": 7.85, "PBE0-D3(BJ)": 7.71, "r²SCAN-D4": 7.67, "B2GP-PLYP-D3(BJ)": 7.84, "CCSD(T)": 7.94}, {"member": "Zn(NHMe)2", "ωB97M-V": 7.93, "PBE0-D3(BJ)": 7.51, "r²SCAN-D4": 7.27, "B2GP-PLYP-D3(BJ)": 7.9, "CCSD(T)": 7.95}], "agreement": {"margin": 0.05, "all methods": {"on_each_member's_sign": {"agree": 3, "disagree": 0}, "on_each_pair's_order": {"agree": 2, "disagree": 1}}, "PBE0-D3(BJ) against ωB97M-V": {"on_each_member's_sign": {"agree": 3, "disagree": 0}, "on_each_pair's_order": {"agree": 2, "disagree": 1}, "mean_difference": -0.263, "mean_absolute_difference_as_percent_of_the_mean_size": 3.2, "mean_absolute_difference_in_changes_between_members_as_percent_of_their_mean_size": 23.5}, "r²SCAN-D4 against ωB97M-V": {"on_each_member's_sign": {"agree": 3, "disagree": 0}, "on_each_pair's_order": {"agree": 2, "disagree": 1}, "mean_difference": -0.38, "mean_absolute_difference_as_percent_of_the_mean_size": 4.6, "mean_absolute_difference_in_changes_between_members_as_percent_of_their_mean_size": 40.3}, "B2GP-PLYP-D3(BJ) against ωB97M-V": {"on_each_member's_sign": {"agree": 3, "disagree": 0}, "on_each_pair's_order": {"agree": 3, "disagree": 0}, "mean_difference": -0.0533, "mean_absolute_difference_as_percent_of_the_mean_size": 0.6, "mean_absolute_difference_in_changes_between_members_as_percent_of_their_mean_size": 9.2}, "CCSD(T) against ωB97M-V": {"on_each_member's_sign": {"agree": 3, "disagree": 0}, "on_each_pair's_order": {"agree": 2, "disagree": 0, "too_close_to_tell": 1}, "mean_difference": 0.0233, "mean_absolute_difference_as_percent_of_the_mean_size": 0.6, "mean_absolute_difference_in_changes_between_members_as_percent_of_their_mean_size": 10.9}}}, {"quantity": "the peak of the total cross section for ionisation by electrons, in Å²", "methods_and_checks": ["The binary-encounter-Bethe (BEB) model, on PySCF's Hartree–Fock orbitals with its threshold moved to DFT's ionisation energy, or on G₀W₀'s levels from ωB97X-D3(BJ). Both have core potentials beyond Ne. On 13 measured peak cross sections of main-group molecules (etchants, CO2 and halides of Si, Ga, Ge and Sn), BEB on Hartree–Fock's levels is off by a mean of 1.54 Å² (20.6%), and it misses the limits that were set beforehand (20% in values, 50% in their differences, and 85% of those with the right sign). On those 13, BEB on G₀W₀'s levels is off by 22.7%, and misses the limits too. On 7 more (alcohols, oxides of nitrogen and C2H2), which are too few to judge, the two are off by 12.5% and 20.6%, or 16.1% and 19.5% with a rough value for SiMe4."], "members": [{"member": "ZnMe2", "BEB on Hartree–Fock's levels": 9.07, "BEB on G₀W₀'s levels": 9.72}, {"member": "ZnMe(NHMe)", "BEB on Hartree–Fock's levels": 11.3, "BEB on G₀W₀'s levels": 12.0}, {"member": "Zn(NHMe)2", "BEB on Hartree–Fock's levels": 13.7, "BEB on G₀W₀'s levels": 14.4}], "agreement": {"BEB on G₀W₀'s levels against BEB on Hartree–Fock's levels": {"on_each_member's_sign": {"agree": 3, "disagree": 0}, "on_each_pair's_order": {"agree": 3, "disagree": 0}, "mean_difference": 0.683, "mean_absolute_difference_as_percent_of_the_mean_size": 6.0, "mean_absolute_difference_in_changes_between_members_as_percent_of_their_mean_size": 1.1}}}, {"quantity": "the mean static electronic polarisability, in Å³", "methods_and_checks": ["ωB97M-V without its VV10 term, in PySCF, with all electrons in x2c-TZVPPall and diffuse functions. The polarisability is the electronic part alone, from the dipole in small static fields. The check that follows covers only the members that are marked as within it. On 16 measured polarisabilities (of hydrides, halides, three metallocenes and OsO4), ωB97M-V is off by a mean of 0.31 Å³ (3.6%), which passes the limit of 6% that was set beforehand, as do its trends."], "members": [{"member": "ZnMe2", "ωB97M-V": 7.84}, {"member": "ZnMe(NHMe)", "ωB97M-V": 9.09}, {"member": "Zn(NHMe)2", "ωB97M-V": 10.4}]}]}